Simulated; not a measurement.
{"formula": "Ba2CaPd3O6", "space_group": "Fmmm", "property": "phonon spectrum", "method": {"name": "harmonic phonons by finite displacements in r²SCAN", "program": "The DFT code for the forces and phonopy 4.13 for the interpolation, with our own scripts for the force constants and sums", "known_error": "In our tests of r²SCAN on insulators without moments, the highest optical frequency at Γ, without any longitudinal shift, was typically 1.3% from the measured one (91 crystals) and the entropy at 298 K 1.2% (62), with nine in ten within about 6 and 4%, but one soft polar mode was 30% too low."}, "notes": ["The force constants are from frozen waves at 5 distinct wavevectors, on a superlattice that is at least 14 Å across.", "The LO–TO splitting is from Born charges and ε∞ found by perturbation theory with r²SCAN.", "The optical frequencies at Γ are without the shift of the longitudinal modes.", "The sums over the modes are given whether or not the crystal survives to each temperature, and leave out anharmonicity and thermal expansion.", "An instability between the calculated wavevectors could be missed, as could a weak one to a uniform strain.", "The Debye temperature is that of a Debye spectrum with the same mean frequency, and can lie far from the usual one, which rests on the sound waves.", "The dispersion's lines are in the reciprocal axes of the conventional cell, and run from Γ up to the wave that doubles the primitive cell. A point with * is interpolated, which is least sure for the lowest branches, and can make a real mode imaginary. At ζ = 0 the longitudinal modes have their shift for that direction.", "Wavevectors q are in the reciprocal axes of the conventional cell.", "The remaining notes are on the crystal's structure and ground state.", "In our tests on compounds of Rh, Ir, Pd, Pt or Au with oxygen or a halogen, the gap in r²SCAN was typically 30 to 50% narrower than HSE06's, which may itself be too wide."], "structure": {"cell": {"a": 8.768, "b": 11.472, "c": 15.015}, "sites": [["Ba", "8f", 0.25, 0.25, 0.25], ["Ba", "8h", 0, 0.2319, 0], ["Ca", "8i", 0, 0, 0.3291], ["Pd", "8g", 0.3257, 0, 0], ["Pd", "16n", 0.1584, 0, 0.1516], ["O", "16m", 0, 0.1175, 0.1947], ["O", "32p", 0.1875, 0.1171, 0.3986]], "relaxed_in": "r²SCAN", "starting_structure": "a measured one from the Crystallography Open Database"}, "values": {"has_imaginary_modes": false, "highest_frequency_cm-1": 594, "optical_frequencies_at_gamma_cm-1": [21, 43, 56, 59, 71, 80, 84, 89, 90, 90, 92, 96, 107, 118, 121, 125, 127, 138, 147, 154, 178, 186, 186, 198, 198, 208, 210, 213, 229, 242, 247, 253, 263, 265, 266, 273, 287, 292, 300, 331, 341, 350, 358, 384, 387, 414, 418, 436, 437, 449, 453, 457, 460, 464, 466, 475, 487, 489, 498, 500, 503, 504, 507, 512, 517, 520, 529, 532, 576], "highest_longitudinal_frequency_at_gamma_cm-1": 591, "frequencies_at_zone_boundary_cm-1": {"q = (0, 1, 0)": [13, 25, 34, 44, 63, 70, 70, 79, 80, 83, 94, 95, 95, 108, 108, 109, 111, 115, 116, 127, 149, 154, 154, 179, 186, 187, 196, 198, 209, 210, 212, 228, 246, 247, 251, 260, 263, 266, 270, 279, 299, 308, 332, 340, 354, 369, 376, 384, 414, 415, 436, 446, 448, 452, 452, 458, 463, 464, 474, 481, 490, 494, 498, 499, 504, 509, 515, 526, 539, 554, 573, 594], "q = (1, 0, 0)": [15, 51, 59, 63, 63, 68, 81, 83, 86, 87, 90, 94, 100, 101, 107, 112, 113, 117, 126, 131, 132, 143, 143, 145, 157, 187, 195, 197, 200, 200, 204, 224, 247, 251, 257, 266, 277, 279, 280, 287, 303, 307, 336, 337, 348, 371, 371, 373, 414, 414, 437, 440, 450, 450, 452, 459, 462, 464, 469, 484, 486, 498, 501, 509, 521, 524, 525, 526, 545, 546, 556, 556], "q = (0, 0, 1)": [20, 23, 37, 55, 58, 66, 67, 70, 76, 85, 93, 97, 97, 101, 110, 111, 119, 121, 132, 136, 141, 141, 146, 152, 155, 192, 193, 196, 201, 202, 202, 224, 248, 257, 258, 274, 277, 277, 287, 288, 292, 300, 335, 339, 344, 360, 378, 399, 415, 424, 436, 441, 450, 451, 455, 457, 460, 474, 482, 490, 492, 496, 504, 505, 508, 509, 521, 524, 529, 532, 558, 575], "q = (1/2, 1/2, 1/2)": [34, 45, 51, 52, 62, 65, 68, 72, 81, 83, 95, 98, 101, 104, 106, 115, 117, 122, 128, 131, 137, 143, 145, 146, 147, 190, 193, 195, 198, 201, 212, 226, 247, 253, 255, 272, 276, 279, 279, 286, 296, 306, 328, 340, 361, 365, 374, 376, 420, 423, 433, 436, 452, 452, 457, 459, 465, 474, 481, 482, 492, 493, 496, 504, 509, 514, 522, 522, 544, 545, 560, 562]}, "dispersion_cm-1": {"(ζ, 0, 0)": {"ζ = 0": [0, 0, 0, 43, 49, 56, 59, 71, 80, 84, 89, 90, 92, 96, 103, 107, 118, 121, 125, 127, 138, 147, 154, 178, 186, 186, 197, 198, 208, 210, 213, 229, 247, 251, 253, 263, 265, 266, 273, 287, 292, 300, 331, 341, 350, 374, 384, 387, 414, 418, 436, 437, 449, 453, 457, 464, 466, 475, 475, 489, 498, 500, 503, 504, 507, 512, 517, 520, 529, 531, 549, 576], "ζ = 1/2*": [26, 35, 49, 50, 57, 65, 80, 82, 84, 86, 88, 90, 90, 107, 110, 114, 120, 122, 127, 132, 134, 137, 145, 147, 153, 189, 191, 192, 199, 199, 215, 218, 252, 255, 257, 272, 276, 276, 277, 282, 300, 307, 330, 339, 358, 369, 369, 381, 420, 422, 432, 434, 451, 452, 455, 461, 464, 471, 476, 483, 493, 500, 501, 505, 514, 519, 527, 529, 532, 538, 544, 566], "ζ = 1": [15, 51, 59, 63, 63, 68, 81, 83, 86, 87, 90, 94, 100, 101, 107, 112, 113, 117, 126, 131, 132, 143, 143, 145, 157, 187, 195, 197, 200, 200, 204, 224, 247, 251, 257, 266, 277, 279, 280, 287, 303, 307, 336, 337, 348, 371, 371, 373, 414, 414, 437, 440, 450, 450, 452, 459, 462, 464, 469, 484, 486, 498, 501, 509, 521, 524, 525, 526, 545, 546, 556, 556]}, "(0, ζ, 0)": {"ζ = 0": [0, 0, 0, 21, 43, 56, 59, 71, 80, 89, 90, 90, 90, 92, 96, 107, 118, 121, 125, 127, 146, 154, 178, 184, 186, 186, 197, 200, 208, 210, 213, 229, 242, 247, 253, 263, 265, 266, 273, 287, 292, 300, 331, 341, 350, 359, 384, 387, 414, 418, 437, 437, 449, 453, 457, 460, 465, 466, 475, 487, 489, 498, 500, 503, 504, 507, 517, 520, 529, 532, 576, 591], "ζ = 1/2*": [12, 23, 28, 43, 56, 62, 64, 78, 80, 84, 87, 93, 94, 99, 102, 104, 113, 117, 119, 126, 150, 155, 172, 180, 186, 187, 196, 198, 209, 210, 213, 229, 244, 247, 252, 259, 267, 268, 269, 282, 295, 303, 332, 340, 352, 364, 380, 384, 414, 416, 436, 440, 450, 451, 454, 463, 464, 470, 470, 480, 488, 491, 501, 502, 503, 515, 520, 525, 535, 538, 573, 593], "ζ = 1": [13, 25, 34, 44, 63, 70, 70, 79, 80, 83, 94, 95, 95, 108, 108, 109, 111, 115, 116, 127, 149, 154, 154, 179, 186, 187, 196, 198, 209, 210, 212, 228, 246, 247, 251, 260, 263, 266, 270, 279, 299, 308, 332, 340, 354, 369, 376, 384, 414, 415, 436, 446, 448, 452, 452, 458, 463, 464, 474, 481, 490, 494, 498, 499, 504, 509, 515, 526, 539, 554, 573, 594]}, "(0, 0, ζ)": {"ζ = 0": [0, 0, 0, 21, 43, 59, 71, 79, 80, 84, 89, 90, 90, 92, 96, 107, 118, 125, 127, 128, 138, 147, 154, 178, 186, 186, 198, 198, 208, 210, 213, 230, 242, 253, 255, 263, 265, 266, 273, 287, 292, 300, 331, 350, 358, 359, 387, 389, 414, 418, 436, 437, 449, 453, 457, 460, 464, 466, 487, 489, 498, 500, 503, 504, 507, 512, 512, 517, 520, 532, 558, 576], "ζ = 1/2*": [15, 18, 26, 47, 49, 63, 71, 74, 78, 87, 87, 89, 97, 97, 102, 110, 113, 124, 127, 129, 138, 144, 153, 169, 179, 189, 190, 199, 199, 201, 209, 232, 245, 254, 263, 263, 272, 273, 279, 287, 292, 300, 331, 347, 350, 360, 381, 396, 415, 421, 436, 438, 449, 454, 456, 456, 460, 476, 484, 489, 489, 498, 503, 504, 510, 511, 519, 522, 523, 533, 558, 575], "ζ = 1": [20, 23, 37, 55, 58, 66, 67, 70, 76, 85, 93, 97, 97, 101, 110, 111, 119, 121, 132, 136, 141, 141, 146, 152, 155, 192, 193, 196, 201, 202, 202, 224, 248, 257, 258, 274, 277, 277, 287, 288, 292, 300, 335, 339, 344, 360, 378, 399, 415, 424, 436, 441, 450, 451, 455, 457, 460, 474, 482, 490, 492, 496, 504, 505, 508, 509, 521, 524, 529, 532, 558, 575]}}, "density_of_states": {"bin_width_cm-1": 40, "percent_of_modes": [3, 9, 13, 9, 7, 4, 9, 4, 4, 4, 5, 10, 10, 6, 2]}, "mean_frequency_cm-1": 284, "mean_frequency_by_element_cm-1": {"Ba": 85, "Ca": 246, "Pd": 201, "O": 398}, "debye_temperature_of_the_mean_frequency_K": 545, "widest_gap_cm-1": 19, "branch_groups": [{"branches": 32, "range_cm-1": [0, 235], "kinetic_energy_percent": {"Pd": 42, "Ba": 37, "O": 12}}, {"branches": 10, "range_cm-1": [242, 309], "kinetic_energy_percent": {"O": 61, "Ca": 24, "Pd": 15}}, {"branches": 6, "range_cm-1": [328, 399], "kinetic_energy_percent": {"O": 74, "Ca": 15, "Pd": 11}}, {"branches": 24, "range_cm-1": [414, 594], "kinetic_energy_percent": {"O": 90}}], "zero_point_energy_meV_per_atom": 52.8, "vibrational_free_energy_meV_per_atom": {"50 K": 52, "100 K": 49, "200 K": 35, "298 K": 13, "600 K": -94, "1000 K": -292}, "vibrational_entropy_J_per_K_mol_atoms": {"50 K": 3.1, "100 K": 8.4, "200 K": 17.9, "298 K": 25.6, "600 K": 41.3, "1000 K": 53.6}, "isochoric_heat_capacity_J_per_K_mol_atoms": {"50 K": 5.1, "100 K": 10.3, "200 K": 17.3, "298 K": 20.7, "600 K": 23.7, "1000 K": 24.5}, "isochoric_specific_heat_at_298_K_J_per_g_K": 0.34, "mean_on_site_force_constant_N_per_m": {"Ba": 73, "Ca": 159, "Pd": 360, "O": 164}, "rms_displacement_along_one_axis_at_298_K_Å": {"Ba": 0.138, "Ca": 0.095, "Pd": 0.086, "O": 0.103}, "rms_displacement_along_one_axis_at_0_K_Å": {"Ba": 0.043, "Ca": 0.046, "Pd": 0.034, "O": 0.058}, "rms_displacement_by_axis_at_298_K_Å": {"Ba": {"a": 0.169, "b": 0.109, "c": 0.128}, "Ca": {"a": 0.085, "b": 0.112, "c": 0.085}, "Pd": {"a": 0.079, "b": 0.098, "c": 0.079}, "O": {"a": 0.1, "b": 0.108, "c": 0.101}}}, "ground_state": {"method": "r²SCAN", "program": "dft", "energy_above_hull_meV_per_atom": 0, "magnetic_order": "none"}, "notes_on_the_results": {"notes": ["The zone's boundary is listed only where a wave doubles the cell. The softest mode there has 99% of its kinetic energy on Ba, and moves the atoms mostly along a. Ba moves furthest."]}, "run_times": {"this_property": ["r²SCAN single point (24 atoms, 72 k-points): 37 s on 4 vCPUs (AMD EPYC).", "r²SCAN single point, 91 runs: from 16 s (24 atoms, 72 k-points) to 72 s (48 atoms, 36 k-points) on 16 vCPUs (AMD EPYC), summing to 67 min.", "r²SCAN DFPT permittivity and Born charges with their ground state (24 atoms, 45 k-points, further k-points of its own for the field's response): 39 s on 16 vCPUs (AMD EPYC).", "phonopy, phonon spectrum and thermal properties from given force constants (24 atoms): 7 s on 4 vCPUs (AMD EPYC).", "phonopy, phonon density of states from given force constants (24 atoms): 4 s on 4 vCPUs (AMD EPYC).", "phonopy, phonon dispersion from given force constants (24 atoms): 2 s on 4 vCPUs (AMD EPYC).", "Together these used 18 vCPU-hours."]}}